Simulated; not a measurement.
{"formula": "NbON", "space_group": "C2/m", "property": "band gap", "method": {"name": "HSE06, without phonons or spin–orbit coupling, but for the values that name the coupling", "program": "dft", "known_error": "In our tests on 25 oxides of early transition metals to which it gave 2 to 4 eV, HSE06 missed the measured gap, mostly an edge of absorption, by 0.4 eV on average, and was usually too wide."}, "notes": ["HSE06's band edges were sought on its k-mesh, at points where the ground state's bands lie at or near their edges, and where its own levels pointed to a narrower gap. So a place that symmetry doesn't fix is usually taken from those bands, and is only rough.", "Coordinates of k are in the reciprocal axes of the conventional cell."], "values": {"band_gap_eV": 2.84, "gap_type": "indirect", "valence_top_at": "zone-boundary point k = (1, 0, −0.5)", "conduction_bottom_at": "near k = (0.85, 0, −0.22)", "least_direct_gap_eV": 2.94, "least_direct_gap_at": "near k = (0.93, 0, −0.38)", "band_gap_with_spin_orbit_eV": 2.84}, "measured": ["Measured on NbNO (P21/c): band gap 2.1 eV (film).", "Measured on NbNO (P21/c): optical gap 2.1 eV (at an unstated temperature, on a film)."], "structure": {"cell": {"a": 12.651, "b": 3.953, "c": 6.713, "beta": 106.41}, "sites": [["Nb", "4i", 0.1014, 0, 0.2184], ["Nb", "4i", 0.2098, 0, 0.7966], ["O", "4i", 0.0572, 0, 0.8767], ["O", "4i", 0.1242, 0, 0.513], ["N", "4i", 0.2572, 0, 0.1426], ["N", "4i", 0.3604, 0, 0.7657]], "relaxed_in": "r²SCAN", "starting_structure": "a calculated one from the Materials Project"}, "ground_state": {"method": "r²SCAN", "program": "dft", "energy_above_hull_meV_per_atom": 84, "band_gap_eV": 2.1, "magnetic_order": "none"}, "notes_on_the_results": {"notes": ["At their nearest, the two edges' k-points lie 0.26 Å⁻¹ apart.", "Spin–orbit coupling doesn't change the gap in r²SCAN on this structure, and so is taken not to change HSE06's.", "The remaining notes are on the crystal's structure and ground state.", "The crystal lies 84 meV per atom above another structure of this formula, a measured one (COD 1525453) in space group P2_1/c."]}, "run_times": {"this_property": ["HSE06 single point with band energies (12 atoms, 72 k-points, bands at 10 k-points): 15 s on 16 vCPUs (AMD EPYC).", "r²SCAN+SOC single point with band energies (12 atoms, 72 k-points, with a search for the band edges over many further k-points): 7 s on 16 vCPUs (AMD EPYC).", "Together these used 5.9 vCPU-minutes.", "Of these, the runs added for a study of the band edges with spin–orbit coupling (methods run: r²SCAN+SOC) used 1.9 vCPU-minutes.", "A calculation may also rest on runs that weren't added for it."]}}